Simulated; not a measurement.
{"reaction": "Ti(NHEt)(NMe2)3 → Ti(NH2)(NMe2)3 + C2H4", "what": "Loss of an alkene from NHEt in tris(dimethylamido)(ethylamido)titanium, in the gas", "ligands": {"NHEt": "ethylamido", "NMe2": "dimethylamido", "NH2": "amido"}, "about": "Each species is calculated as one uncharged molecule in vacuum, in its lowest form found, whatever its form in a real solid, liquid or vapour. Molecules are chosen to fill series, and some have never been made.", "series": ["Loss of an alkene from NHEt in M(NHEt)(NMe2)3, in the gas", "Loss of an alkene from X in Ti(NMe2)3X, in the gas"], "method": {"program": "The DFT code, in Gaussian basis sets, with all electrons and scalar relativity (X2C).", "structures": "Shapes, conformers and spins were searched with the learned potential OrbMol-v2. The lowest few of each spin were then relaxed in PBE0-D3(BJ), which also gave the harmonic vibrations. That used x2c-TZVPPall on C and H, and the energies' basis on other atoms.", "energies": "Single points on those structures, each with a search for lower electronic states, in x2c-TZVPPall (quadruple zeta from K on) with added diffuse functions, and with no counterpoise correction. Open shells are unrestricted, and so is a singlet where that lowers it. Each species has the spin that is lowest in ωB97M-V, which is the main method. ωB97M(2) is a double hybrid.", "CCSD(T)": "On restricted Hartree–Fock orbitals, in x2c-TZVPPall, plus MP2's change on going to x2c-QZVPPall with added diffuse functions. Hf to Hg instead have cc-pwCVTZ-PP and cc-pwCVQZ-PP, with core potentials. The valence is correlated, with any shells just under it, and the rest is frozen. It isn't extrapolated to a complete basis.", "thermal_terms": "An ideal gas at 1 bar, of rigid rotors with PBE0-D3(BJ)'s unscaled harmonic vibrations. The entropy of modes under about 100 cm⁻¹ is damped by Grimme's formula. Only one conformer counts, so entropies and free energies of floppy molecules are rough. All the methods share these terms, and the spin–orbit shift.", "charges_and_bond_orders": "Intrinsic charges and spin populations come from the DFT code's own form of intrinsic atomic orbitals, and bond orders are Wiberg–Mayer indices in similar orbitals.", "spin_orbit_coupling": "Only degenerate radicals' first-order lowering is counted, from their PBE0 orbitals, or for a free atom from the DFT code's built-in PBE atom."}, "check_against_measurements": "This kind of step is unchecked, as the check had no such case. On 16 measured enthalpies of reductive elimination (of H2, CH4, SiH4 or a halogen, mostly from groups 13 and 14), ωB97M-V is off by a mean of 11 kJ/mol (3.7%), and passes the marks that were set beforehand.", "check_of_the_search": "Of 139 random reactions that were searched again, with 2.5 times the effort and other random starts, 0 of 263 species and 2 of 32 saddles came out over 4 kJ/mol lower. The largest fall in a barrier was 41 kJ/mol (13%). The reaction enthalpies moved by a mean of 0.1 kJ/mol (0.04%). That leaves out 1 whose repeat hadn't ended.", "products_less_reactants": {"enthalpy_at_298_K_kJ_per_mol": {"ωB97M-V": 68.6, "PBE0-D3(BJ)": 84.9, "r²SCAN-D4": 75.2, "ωB97M(2)": 72.2, "CCSD(T)": 68.0}, "agreement": "The 5 values agree on its sign. They span 17 kJ/mol, or 25% of ωB97M-V's.", "its_parts_kJ_per_mol": {"ωB97M-V electronic energy": 81.3, "spin–orbit shift": 0.0, "PBE0-D3(BJ) zero-point energy": -16.2, "heating to 298 K": 3.5}, "PBE0-D3(BJ)_entropy_at_298_K_J_per_mol_K": 167, "ωB97M-V_Gibbs_energy_at_1_bar_kJ_per_mol": {"298 K": 19, "500 K": -18, "700 K": -55}, "D3(BJ)_dispersion's_part_of_PBE0's_value_kJ_per_mol": 13.1}, "barrier": {"path": "One step, in the reactant's spin, in which a hydrogen moves from the alkyl group's second carbon to the ligand's donor atom, whose bond to that group breaks. No other mechanism was searched, and one may be faster.", "search": "It's the lowest found in 48 tries with the learned potential OrbMol-v2, refined in PBE0-D3(BJ). Only the potential's own saddle, which lies close by, was followed downhill to both sides.", "check_against_measurements": "This kind of step is unchecked, as the check had no such case. A check on 9 measured activation energies (of β-hydride elimination from alkyls of B, Al and Ga, and of the decay of SiH4, Si2H6 and GeH4) missed its marks, as only 5 gave a saddle in PBE0. With ωB97M-V added for such saddles, 9 of the same cases give one, and ωB97M-V is off by a mean of 10 kJ/mol (6.3%), and most on Si2H6, whose saddle lies under its products. Its changes between like molecules are 83% off, and too few are clear for a verdict.", "from_the_separate_reactants_to_the_saddle_without_tunnelling": {"enthalpy_at_298_K_kJ_per_mol": {"ωB97M-V": 272.1, "PBE0-D3(BJ)": 263.0, "r²SCAN-D4": 256.6, "ωB97M(2)": 271.2, "CCSD(T)": 270.5}, "agreement": "The 5 values agree on its sign. They span 16 kJ/mol, or 6% of ωB97M-V's.", "its_parts_kJ_per_mol": {"ωB97M-V electronic energy": 288.0, "spin–orbit shift": 0.0, "PBE0-D3(BJ) zero-point energy": -14.8, "heating to 298 K": -1.1}, "PBE0-D3(BJ)_entropy_at_298_K_J_per_mol_K": -9, "ωB97M-V_Gibbs_energy_at_1_bar_kJ_per_mol": {"298 K": 275, "500 K": 276, "700 K": 276}, "D3(BJ)_dispersion's_part_of_PBE0's_value_kJ_per_mol": -3.7}, "saddle_in_PBE0-D3(BJ)": {"imaginary_wavenumber_cm⁻¹": 1053, "breaking": [{"bond": "C–H", "length_Å": 1.704, "order": 0.31}, {"bond": "N–C", "length_Å": 1.541, "order": 0.89}], "forming": [{"bond": "N–H", "length_Å": 1.153, "order": 0.57}], "moving_hydrogen's_intrinsic_charge_e": 0.27, "centre's_intrinsic_charge_e": 1.31, "atoms_Å": "Ti 0.000 0.000 0.000; C -0.412 3.425 -2.022; C 0.673 2.407 -1.869; N 0.448 1.954 -0.413; H -0.060 4.454 -2.096; H -0.437 2.690 -0.484; H -1.144 3.207 -2.800; H 0.569 1.529 -2.513; H 1.703 2.764 -1.955; H 1.136 2.405 0.184; C -2.129 0.227 -1.782; N -1.036 -0.645 -1.417; C -0.923 -1.811 -2.247; H -2.147 1.131 -1.162; H -2.037 0.572 -2.820; H -3.098 -0.279 -1.675; H -0.083 -2.428 -1.926; H -0.773 -1.541 -3.301; H -1.832 -2.425 -2.195; C 1.995 -1.892 1.287; N 1.528 -1.076 0.199; C 2.421 -1.073 -0.936; H 1.286 -1.866 2.114; H 2.971 -1.551 1.657; H 2.112 -2.939 0.977; H 3.416 -0.692 -0.669; H 2.034 -0.436 -1.738; H 2.549 -2.083 -1.351; C -2.356 -0.384 1.875; N -0.996 -0.022 1.586; C -0.291 0.532 2.717; H -2.838 -0.784 0.983; H -2.936 0.481 2.223; H -2.405 -1.150 2.660; H -0.233 -0.183 3.548; H -0.773 1.446 3.089; H 0.739 0.793 2.445"}}, "rates": {"method": "Transition-state theory for this one path, with no tunnelling or recrossing. It's capped where the step or its reverse would outrun the collisions of hard spheres 5 Å across. It's the forward rate alone, in the high-pressure limit, so a small molecule at a reactor's pressure can be far slower, and a surface far faster. The rates aren't checked against measurements, and an error of 10 kJ/mol changes one 8-fold at 300 °C. The methods share their entropies, whose error can be tenfold too, and isn't in the spread.", "200 °C": {"log10_of_the_rate_per_s": {"ωB97M-V": -17.4, "PBE0-D3(BJ)": -16.4, "r²SCAN-D4": -15.7, "ωB97M(2)": -17.3, "CCSD(T)": -17.2}, "spread_across_methods_in_powers_of_ten": 1.7, "in_ωB97M-V": {"set_by": "the saddle", "ΔH_kJ_per_mol": 272, "log10_of_the_prefactor_of_exp(−ΔH/RT)_per_s": 12.6}}, "300 °C": {"log10_of_the_rate_per_s": {"ωB97M-V": -12.1, "PBE0-D3(BJ)": -11.2, "r²SCAN-D4": -10.6, "ωB97M(2)": -12.0, "CCSD(T)": -11.9}, "spread_across_methods_in_powers_of_ten": 1.4, "in_ωB97M-V": {"set_by": "the saddle", "ΔH_kJ_per_mol": 272, "log10_of_the_prefactor_of_exp(−ΔH/RT)_per_s": 12.7}}, "400 °C": {"log10_of_the_rate_per_s": {"ωB97M-V": -8.3, "PBE0-D3(BJ)": -7.6, "r²SCAN-D4": -7.1, "ωB97M(2)": -8.2, "CCSD(T)": -8.2}, "spread_across_methods_in_powers_of_ten": 1.2, "in_ωB97M-V": {"set_by": "the saddle", "ΔH_kJ_per_mol": 272, "log10_of_the_prefactor_of_exp(−ΔH/RT)_per_s": 12.8}}}, "species": [{"species": "Ti(NHEt)(NMe2)3", "name": "tris(dimethylamido)(ethylamido)titanium", "formula": "C8H24N4Ti", "spin": "singlet", "starts_relaxed": {"by the learned potential": 40, "by DFT, until clearly higher": 2}, "in_PBE0-D3(BJ)": {"bonds_to_the_centre": [{"ligand": "NHEt", "count": 1, "distances_Å": {"Ti–N": 1.913}, "bond_order": 0.94, "relaxed_force_constant_N_per_m": 287, "ligand's_intrinsic_charge_e": -0.38}, {"ligand": "NMe2", "count": 3, "distances_Å": {"Ti–N": 1.895}, "bond_order": 0.98, "relaxed_force_constant_N_per_m": 304, "ligand's_intrinsic_charge_e": -0.31}], "angles_degrees": {"N–Ti–N": [106, 109, 110, 111]}, "centre's_charge_e": {"intrinsic": 1.33, "Bader": 2.12}, "dipole_moment_D": 0.42, "highest_filled_level_eV": -5.82, "orbital_gap_eV": 5.41, "zero_point_energy_kJ_per_mol": 856.8, "entropy_at_298_K_J_per_mol_K": 616, "strongest_harmonic_infrared_bands_[cm⁻¹,km/mol]": [[640, 131], [991, 389], [2966, 692], [2972, 141], [3000, 284]], "atoms_Å": "Ti 0.000 0.000 0.000; C -0.213 3.433 -2.231; C 0.710 2.294 -1.829; N 0.454 1.791 -0.499; H -0.102 4.278 -1.546; H -1.255 3.112 -2.201; H 0.012 3.788 -3.240; H 0.588 1.467 -2.538; H 1.754 2.626 -1.933; H 0.515 2.530 0.190; C -2.293 0.017 -1.692; N -1.115 -0.737 -1.343; C -0.966 -1.932 -2.127; H -2.369 0.923 -1.083; H -2.281 0.328 -2.747; H -3.211 -0.567 -1.533; H -0.062 -2.465 -1.834; H -0.899 -1.706 -3.201; H -1.822 -2.610 -1.995; C 1.749 -2.185 1.010; N 1.544 -1.109 0.076; C 2.679 -0.908 -0.785; H 0.881 -2.300 1.662; H 2.631 -2.011 1.644; H 1.910 -3.142 0.492; H 3.587 -0.668 -0.213; H 2.501 -0.084 -1.479; H 2.897 -1.807 -1.381; C -2.195 -0.475 2.067; N -0.888 -0.037 1.671; C -0.109 0.508 2.754; H -2.738 -0.873 1.209; H -2.787 0.346 2.496; H -2.142 -1.267 2.829; H 0.038 -0.224 3.561; H -0.581 1.398 3.194; H 0.888 0.804 2.406"}}, {"species": "Ti(NH2)(NMe2)3", "name": "amidotris(dimethylamido)titanium", "formula": "C6H20N4Ti", "spin": "singlet", "starts_relaxed": {"by the learned potential": 32, "by DFT, until clearly higher": 2}, "in_PBE0-D3(BJ)": {"bonds_to_the_centre": [{"ligand": "NH2", "count": 1, "distances_Å": {"Ti–N": 1.921}, "bond_order": 0.94, "relaxed_force_constant_N_per_m": 284, "ligand's_intrinsic_charge_e": -0.41}, {"ligand": "NMe2", "count": 3, "distances_Å": {"Ti–N": 1.893}, "bond_order": 0.97, "relaxed_force_constant_N_per_m": 288, "ligand's_intrinsic_charge_e": -0.32}], "angles_degrees": {"N–Ti–N": [107, 108, 109, 110, 111, 113]}, "centre's_charge_e": {"intrinsic": 1.34, "Bader": 2.13}, "dipole_moment_D": 0.4, "highest_filled_level_eV": -5.87, "orbital_gap_eV": 5.51, "zero_point_energy_kJ_per_mol": 706.4, "entropy_at_298_K_J_per_mol_K": 564, "strongest_harmonic_infrared_bands_[cm⁻¹,km/mol]": [[385, 140], [673, 156], [991, 393], [2967, 659], [3000, 188]], "atoms_Å": "Ti 0.000 0.000 0.000; N -1.073 -0.536 1.501; H -1.841 -1.190 1.449; H -0.921 -0.291 2.469; C 2.997 -0.545 -0.139; N 1.844 0.104 0.417; C 2.149 0.953 1.539; H 3.734 0.186 -0.502; H 3.507 -1.177 0.603; H 2.710 -1.176 -0.981; H 1.244 1.448 1.911; H 2.583 0.391 2.378; H 2.858 1.748 1.267; C -0.748 -1.048 -2.751; N -0.274 -1.226 -1.406; C 0.036 -2.598 -1.088; H -0.971 0.002 -2.935; H 0.000 -1.375 -3.488; H -1.661 -1.633 -2.938; H 0.825 -2.999 -1.740; H 0.385 -2.688 -0.054; H -0.844 -3.249 -1.195; C -1.911 2.135 -0.619; N -0.536 1.703 -0.651; C 0.338 2.715 -1.183; H -2.286 2.356 -1.629; H -2.548 1.365 -0.182; H -2.033 3.049 -0.020; H 1.373 2.371 -1.175; H 0.282 3.647 -0.600; H 0.075 2.970 -2.220"}}, {"species": "C2H4", "name": "ethylene", "formula": "C2H4", "smiles": "C=C", "spin": "singlet"}], "run_times": ["search over shapes, conformers and spins, with the learned potential OrbMol-v2, 3 runs (6 to 37 atoms): 14 to 486 s each on 4 vCPUs (AMD EPYC).", "PBE0-D3(BJ) relaxations and vibrations, in the DFT code, 2 runs (31 to 37 atoms): 309 to 947 s each on 16 vCPUs (AMD EPYC).", "single points in four functionals, with PBE0's charges and bond orders, in the DFT code, 3 runs (31 to 37 atoms): 118 to 326 s each on 16 vCPUs (AMD EPYC).", "PBE0-D3(BJ) relaxations and vibrations, in the DFT code (6 atoms): 10 s on 4 vCPUs (AMD EPYC).", "single points in four functionals, with PBE0's charges and bond orders, in the DFT code (6 atoms): 17 s on 4 vCPUs (AMD EPYC).", "CCSD(T) in a triple-zeta basis, and MP2 in a quadruple-zeta one, in the DFT code, 3 runs (31 to 37 atoms): 62 to 87 s each on one H200.", "CCSD(T) in a triple-zeta basis, and MP2 in a quadruple-zeta one, in the DFT code (6 atoms): 5 s on 4 vCPUs (AMD EPYC).", "search for the saddle point, with the learned potential OrbMol-v2 (37 atoms): 2,372 s on 4 vCPUs (AMD EPYC).", "PBE0-D3(BJ) saddle search and vibrations, in the DFT code (37 atoms): 295 s on 16 vCPUs (AMD EPYC)."]}